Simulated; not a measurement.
{"formula": "Li2HfF6", "space_group": "P-31m", "property": "doping limits", "method": {"name": "r²SCAN supercells of the charged native defects, at one k-point, corrected for their size, and set against HSE06's band edges", "program": "VASP 6.6.1, with our DFT code for the band edges and the permittivity, and pydefect 0.10.1 for the correction", "known_error": "Where two crystals' limits differed by 0.75 eV or more, the one with the lower value had reached the higher measured carrier density in 26 of 26 p-type pairs, mostly against three oxides, and 36 of 47 n-type ones, and in wide gaps the limits can be too hopeful by 0.7 eV or more."}, "notes": ["The limits are from vacancies of Li, Hf and F; the vacancy of a whole HfF₆ ion; interstitial Li, Hf and F; the antisites F on Li, F on Hf, Li on F, Hf on F, Hf on Li and Li on Hf. Net charges are in brackets, with any spin. With its electrons paired, each is taken at its usual charges, or, if it has none, at growing charges of both signs, up to one that is too great for it, and beyond 4 only as far as its ions' full charges lead. Unpaired electrons are tried where one of those states has a level for them. A listed state needn't be the defect's stable one anywhere in the gap, and at a high charge may include carriers that the host traps beside it. No molecular ion was calculated as an interstitial. The supercell has 72 atoms, and its images lie 9.9 Å apart. There, at one mean-value k-point, away from Γ, VASP relaxed 79 defect structures with PBEsol, and then, with r²SCAN, each defect's best at each charge that it held. A relaxation stops, often at its first step in the second functional, once it is predicted to gain under 4 meV more in the first or 8 meV in the second, and that gain is counted. One that runs out of steps may have up to 50 meV left. The size correction (after Kumagai and Oba) uses a static permittivity of 7.9 to 9.8 by axis.", "A limit is the Fermi level at which the first of these native defects costs nothing, and says nothing of whether a dopant dissolves or is shallow. The growth may be as rich in F as the element is at 0 K, and isn't limited by the hot gas.", "The remaining notes are on the crystal's structure and ground state.", "The gap of a halide in r²SCAN is typically 25 to 35% too narrow, by our tests."], "caution": "Some of these results are doubtful; see the notes after them.", "values": {"host_band_gap_eV": 9.9, "p_type_limit_above_valence_band_eV": 1.35, "n_type_limit_below_conduction_band_eV": 1.61, "growth_for_these_limits": "the best for each doping", "are_only_lower_bounds": true}, "structure": {"cell": {"a": 4.942, "c": 4.62}, "sites": [["Li", "2c", "1/3", "2/3", 0], ["Hf", "1b", 0, 0, 0.5], ["F", "6k", 0.3293, 0, 0.2442]], "relaxed_in": "r²SCAN", "starting_structure": "a measured one from the Crystallography Open Database"}, "ground_state": {"method": "r²SCAN", "program": "our DFT code", "energy_above_hull_meV_per_atom": 0, "magnetic_order": "none"}, "notes_on_the_results": {"notes": ["Aligned by the mean electrostatic potential, HSE06's valence-band top lies 1.06 eV below r²SCAN's, and its conduction-band bottom 0.59 eV above r²SCAN's, whose gap is 8.25 eV with the supercell's settings. These values leave out spin–orbit coupling, which narrows the ground state's gap by 0.08 eV. HSE06 can make a gap this wide too narrow, and both limits too hopeful. In our tests the limits were up to 0.7 eV too hopeful in main-group oxides and nitrides, and the gaps fell shortest in salts, while those of titanates and a tantalate were about right. The chemical potentials are bounded by the crystal's competing phases, calculated in our DFT code with r²SCAN at 0 K. Any lower form of its own formula is ignored.", "p-type limit: 1.35 eV, counted from the valence-band top into the gap. With the Fermi level there, interstitial Li (+) costs nothing. This is in the growth that favours p-type doping most, with chemical potentials, counted from the elements at 0 K, of −6.51 eV for Li, −20.38 eV for Hf and 0.00 eV for F, in equilibrium with F₂ and solid HfF₄ (structure by analogy). The limit depends on how stable solid HfF₄ really is, for which only a predicted structure was used.", "In that growth, with the Fermi level at the valence-band top, the formation energies, in the order in which the donors would pin it, are −1.35 eV for interstitial Li (+), −2.87 eV for Hf on Li (3+), −1.90 eV for the HfF₆ vacancy (2+), −1.22 eV for Li on F (2+), −0.47 eV for the F vacancy (+), −1.41 eV for interstitial Hf (4+), −0.19 eV for interstitial F (+), 0.35 eV for F on Hf (3+, spin 1), 1.09 eV for F on Hf (2+, spin 5/2), 4.95 eV for Hf on F (4+, spin 1/2), 2.57 eV for F on Li (2+, spin 1), 4.35 eV for interstitial Hf (3+, spin 1/2), 1.84 eV for F on Li (+, spin 1/2), 4.14 eV for Hf on Li (2+, spin 1/2), 2.68 eV for F on Hf (+, spin 1), 9.97 eV for Hf on F (3+), 5.70 eV for Li on F (+, spin 1/2), 16.56 eV for Hf on F (2+, spin 1/2) and 24.14 eV for Hf on F (+, spin 1). Where a defect costs more at a greater charge, by these energies it never takes that charge with the Fermi level in the gap. For Hf on F (5+) there is only a rough estimate from PBEsol, by which it would pin the Fermi level later. Interstitial Li (+) has 6 F at 1.95 Å.", "n-type limit: 1.61 eV, counted from the conduction-band bottom into the gap. With the Fermi level there, the Li vacancy (−) costs nothing. This is in the growth that favours n-type doping most, with chemical potentials, counted from the elements at 0 K, of −1.21 eV for Li, 0.00 eV for Hf and −5.16 eV for F, in equilibrium with elemental Hf and solid Li₄HfF₈ (structure by analogy). The limit depends on how stable solid Li₄HfF₈ really is, for which only a predicted structure was used.", "In that growth, with the Fermi level at the conduction-band bottom, the formation energies, in the order in which the acceptors would pin it, are −1.61 eV for the Li vacancy (−), −2.14 eV for F on Li (2−), −0.62 eV for interstitial F (−), −0.76 eV for Li on Hf (3−), −0.39 eV for the Hf vacancy (4−), 0.73 eV for the F vacancy (2−, spin 1/2), 0.89 eV for the F vacancy (−), 4.26 eV for F on Hf (4−, spin 1/2), 4.21 eV for Hf on F (3−), 2.85 eV for Li on F (2−, spin 1), 4.49 eV for the Hf vacancy (3−, spin 1/2), 4.31 eV for Hf on F (2−, spin 1/2), 4.71 eV for Li on Hf (2−, spin 1/2), 3.00 eV for Li on F (−, spin 1/2), 9.43 eV for F on Hf (3−), 4.77 eV for F on Li (−, spin 1/2), 4.93 eV for Hf on F (−, spin 1), 15.41 eV for F on Hf (2−, spin 1/2) and 22.96 eV for F on Hf (−, spin 1). Around the Li vacancy (−), its 6 nearest F (at first 2.00 Å away) move about 0.1 Å outwards.", "Interstitial F (2+), F on Li (4+), F on Li (3+), Li on F (4+) and Li on F (3+) are left out, since each doesn't hold that charge here, and takes electrons from the valence band or from distant atoms. Li on F (3−) is left out, since it doesn't hold that charge here, and gives electrons to the conduction band or to distant atoms. F on Li (4−), F on Hf (5−) and Li on F (4−) are left out, since each gave no energy, so a limit may in truth lie deeper in the gap. Whether a defect holds a charge was tested only in PBEsol or r²SCAN, so a state that is left out might be held with the Fermi level between r²SCAN's band edge and HSE06's. One of the runs for each of F on Hf (+, spin 1), F on Hf (3+, spin 1), F on Li (2−) and F on Hf (−, spin 1) gave no usable energy, so a cheaper form may have been missed. A hole or an electron in a wide orbital that is made of a band's own states is taken to move with that band's edge from r²SCAN to HSE06. The formation energies above include that change, which is 2.12 eV for F on Li (2+, spin 1) and 1.06 eV for F on Li (+, spin 1/2).", "A self-trapped hole in the perfect crystal, which isn't counted here, costs nothing with the Fermi level 2.02 eV above the valence-band top, so by this method it pins the Fermi level there first.", "The remaining notes are on the crystal's structure and ground state.", "Learned potentials relaxed some other structures of this formula and put them higher, and DFT didn't calculate them, so one may still be lower."]}, "run_times": {"this_property": ["Our DFT code, r²SCAN single point (9 atoms, 5×5×5 k-mesh): 7 s on 4 vCPUs (Intel Xeon).", "Our DFT code, HSE06 single point with band energies (9 atoms, 4×4×4 k-mesh, bands at 2 k-points): 8 s on 16 vCPUs (AMD EPYC).", "Our DFT code, r²SCAN single point with band energies (9 atoms, 252 k-points, bands at 4 k-points): 10 s on 4 vCPUs (Intel Xeon).", "Our DFT code, r²SCAN DFPT Γ-point phonons, permittivity and Born charges with their ground state (9 atoms, 5×5×5 k-mesh, further k-points of its own for the field's response): 13 s on 16 vCPUs (Intel Xeon).", "pydefect, finite-size charge corrections, 116 runs: 1 to 3 s each on 4 vCPUs, summing to 4.2 min.", "Its runs, timed or not, include those on the perfect crystal, and any on an element, but not those behind its hull of competing phases."]}}